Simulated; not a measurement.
{"formula": "ZrSe2S", "space_group": "P2_1/m", "property": "Seebeck coefficient against doping and temperature", "of": {"carriers": "holes"}, "method": {"name": "Boltzmann equation at a constant relaxation time, on HSE06's bands with spin–orbit coupling, as our own script fitted them to its levels and r²SCAN's", "program": "The DFT code and BoltzTraP2 26.3.1", "known_error": "In our tests on 16 doped crystals with gaps under 1 eV in r²SCAN, it missed 66 measured coefficients by 20 μV/K in the median, and nine in ten by under 70. Our checks add no k-points between the lines that a note describes, so a value can occasionally be off by several times what they show, above all where many bands cross near an edge, as in a supercell."}, "notes": ["Each mass is that of one parabolic band with as many holes and the same conductivity or Seebeck coefficient. Those are of the holes alone, and count the undoped crystal's own among them.", "While one sign of carrier conducts, the coefficient depends on how the relaxation time changes with energy, and not on its length. The second set of values has scattering in proportion to the density of states, which in doped crystals missed measurements by more, nearly always falling short, and sometimes had the wrong sign.", "Doping only moves the Fermi level in the static crystal's bands, which is crude at 10²¹ per cm³. Phonon drag and polarons are left out, and whether the crystal can be so doped or so heated isn't calculated."], "caution": "Some of these results are doubtful; see the notes after them.", "structure": {"cell": {"a": 5.288, "b": 3.709, "c": 9.36, "beta": 97.61}, "sites": [["Zr", "2e", 0.2167, 0.25, 0.3536], ["Se", "2e", 0.0512, 0.25, 0.8226], ["Se", "2e", 0.6108, 0.25, 0.8305], ["S", "2e", 0.7375, 0.25, 0.4497]], "relaxed_in": "r²SCAN+rVV10", "starting_structure": "a calculated one from the Open Quantum Materials Database"}, "values": {"net_doping_per_cm3": [1e+18, 1e+19, 1e+20, 1e+21], "seebeck_coefficient_microvolt_per_K": {"300 K": [653, 454, 258, 91], "600 K": [731, 532, 335, 147], "900 K": [653, 573, 377, 182]}, "seebeck_coefficient_with_scattering_by_density_of_states_microvolt_per_K": {"300 K": [634, 436, 241, 68], "600 K": [707, 508, 311, 126], "900 K": [369, 544, 351, 159]}, "seebeck_coefficient_by_axis_microvolt_per_K": {"best conducting": {"300 K": [655, 457, 261, 95], "600 K": [736, 538, 340, 152], "900 K": [772, 579, 381, 186]}, "second": {"300 K": [646, 448, 251, 83], "600 K": [716, 518, 321, 129], "900 K": [12, 544, 358, 164]}, "third": {"300 K": [639, 441, 243, 52], "600 K": [690, 492, 293, 96], "900 K": [707, 535, 337, 151]}}, "conductivity_over_relaxation_time_1e18_per_ohm_m_s": {"300 K": [0.017, 0.17, 1.7, 17], "600 K": [0.017, 0.17, 1.7, 17], "900 K": [0.018, 0.17, 1.7, 17]}, "conductivity_over_relaxation_time_by_axis_1e18_per_ohm_m_s": {"best conducting": {"300 K": [0.04, 0.4, 4.0, 42], "600 K": [0.042, 0.42, 4.2, 43], "900 K": [0.043, 0.43, 4.3, 43]}, "second": {"300 K": [0.0056, 0.056, 0.56, 5.3], "600 K": [0.0052, 0.052, 0.52, 4.9], "900 K": [0.0083, 0.048, 0.48, 4.5]}, "third": {"300 K": [0.0042, 0.042, 0.41, 3.3], "600 K": [0.0034, 0.034, 0.34, 2.6], "900 K": [0.0029, 0.028, 0.27, 2.3]}}, "undoped_seebeck_coefficient_microvolt_per_K": {"600 K": -801, "900 K": -568}, "undoped_seebeck_coefficient_with_scattering_by_density_of_states_microvolt_per_K": {"600 K": -1043, "900 K": -713}, "undoped_seebeck_coefficient_by_axis_microvolt_per_K": {"best conducting": {"600 K": -1146, "900 K": -821}, "second": {"600 K": 964, "900 K": 701}, "third": {"600 K": -133, "900 K": 29}}, "undoped_conductivity_over_relaxation_time_1e18_per_ohm_m_s": {"600 K": 0.00012, "900 K": 0.012}, "undoped_conductivity_over_relaxation_time_by_axis_1e18_per_ohm_m_s": {"best conducting": {"600 K": 0.0003, "900 K": 0.031}, "second": {"600 K": 5.5e-05, "900 K": 0.0058}, "third": {"600 K": 9.6e-06, "900 K": 0.00069}}, "undoped_carriers_of_each_sign_per_cm3": {"600 K": 1100000000000000.0, "900 K": 1.2e+17}, "fermi_level_below_the_valence_band_top_eV": {"300 K": [-0.14, -0.08, -0.01, 0.1], "600 K": [-0.32, -0.2, -0.08, 0.08], "900 K": [-0.52, -0.34, -0.16, 0.06]}, "conductivity_mass_in_electron_masses": {"300 K": [1.7, 1.7, 1.7, 1.7], "600 K": [1.7, 1.7, 1.7, 1.7], "900 K": [1.7, 1.7, 1.7, 1.7]}, "seebeck_mass_in_electron_masses": {"300 K": [3.4, 3.4, 3.4, 3.2], "600 K": [3.1, 3.1, 3.1, 3.0], "900 K": [2.9, 2.9, 2.9, 2.7]}, "highest_power_factor_over_relaxation_time_1e10_W_per_m_K2_s": {"300 K": 14, "600 K": 37, "900 K": 56}, "doping_at_that_power_factor_per_cm3": {"300 K": 4e+20, "600 K": 1e+21, "900 K": 1e+21}, "seebeck_coefficient_at_that_power_factor_microvolt_per_K": {"300 K": 142, "600 K": 150, "900 K": 182}, "gap_of_these_bands_eV": 1.25}, "ground_state": {"method": "r²SCAN+rVV10", "program": "dft", "energy_above_hull_meV_per_atom": 0, "magnetic_order": "none"}, "notes_on_the_results": {"notes": ["The bands are r²SCAN's, corrected by a fit to HSE06's own levels at 42 k-points. Near the edges the fit misses a point that is left out of it by about 3 meV, on average.", "The bands have a gap of 1.25 eV, against a gap of 0.77 eV in r²SCAN with spin–orbit coupling.", "Within 0.3 eV of their top, the valence bands have maxima at Γ (one valley), at a point near k = (0.14, 0, −0.31) (2 valleys, 0.10 eV lower), at Γ (one valley, 0.26 eV lower) and at a point near k = (0.32, 0, −0.04) (2 valleys, 0.30 eV lower). Here k is in the reciprocal axes of the conventional cell. Valleys with a barrier of under 15 meV between them count as one. Where two bands cross, the interpolation can make the crossing look like a valley.", "The sums count the calculated bands' states within 1.2 eV of the band edges, with BoltzTraP2's limit on the Fermi function's argument (fd._FD_XMAX) set to 60. For the second set, our script finds the mean squared velocity at each energy in bins of 0.005 meV, on up to eight randomly shifted k-meshes.", "BoltzTraP2 interpolated the bands from 1,281 k-points that symmetry leaves distinct, and misses further points near the edges by about 1 meV. The crystal's lattice planes lie up to 9.3 Å apart, so each k-point near a band edge was put on a line of 12 across the zone, at right angles to those planes. As a check, the sums were repeated with lines of half as many, and with a Fourier series that is smoother from one line to the next, each time with other random shifts. That changes the given tables of Seebeck coefficients and conductivities by 4% or less, with a coefficient's size taken as at least 86 μV/K and at most 500.", "The undoped crystal's own electrons and holes change the coefficient by 10 μV/K or more up to 10¹⁸ per cm³ at 900 K, and the second set's often at heavier doping and lower temperature too. Those values hang on the gap, and on giving electrons and holes the same relaxation time.", "The undoped values hang on the gap, and the coefficient above all on the assumption that electrons and holes have the same relaxation time. At 600 K they hold only for a perfect crystal, since a real one's defects can outnumber so few carriers. At 300 K so few carriers cross the gap that they aren't given.", "The values without an axis are for grains of all orientations side by side. In so low a symmetry the axes are the conductivity's principal ones, which are found anew at each doping and temperature. It can conduct under 5% as well along the third as it does at best, so the coefficient there is of little use, and a few carriers of the other sign can set it.", "The highest power factor is sought among the dopings of 10¹⁷ to 10²¹ per cm³ that give the coefficient the carriers' own sign, and leave the Fermi level within 0.5 eV of the gap. At 900 K it is still rising at one of those limits.", "The remaining notes are on the crystal's structure and ground state.", "At its size, the gap in r²SCAN+rVV10 is typically 20 to 40% too narrow, by our tests, and can be under half the real one."]}, "run_times": {"this_property": ["r²SCAN single point, 2 runs (8 atoms): 6 s (48 k-points) and 12 s (210 k-points) on 4 vCPUs (Intel Xeon).", "r²SCAN single point with band energies, 3 runs (8 atoms, 48 k-points): from 5 s (bands at 10 k-points) to 11 s (bands at 114 k-points) on 4 vCPUs (AMD EPYC), summing to 22 s.", "r²SCAN+SOC single point with band energies, 8 runs (8 atoms, 48 k-points): from 7 s (bands at 12 k-points) to 28 s (bands at 131 k-points) on 16 vCPUs (AMD EPYC), summing to 2.5 min.", "Gaussian-process model of a hybrid's correction to the bands, 3 runs: 2 s each on 4 vCPUs (AMD EPYC), summing to 6 s.", "HSE06+SOC single point with band energies, 2 runs (8 atoms, 30 k-points, light settings): 63 s (bands at 12 k-points) and 68 s (bands at 18 k-points) on 16 vCPUs (AMD EPYC).", "r²SCAN+SOC single point with band energies, 5 runs (8 atoms, 48 k-points, bands at 122 k-points): 28 to 67 s each on 16 vCPUs (Intel Xeon), summing to 3.7 min.", "BoltzTraP2, band interpolation and Boltzmann transport, 3 runs (8 atoms, 11 bands): from 36 s to 78 s (both of those: 1,281 irreducible k-points) on 4 vCPUs (AMD EPYC), summing to 2.9 min.", "BoltzTraP2, band interpolation and search for valleys (8 atoms, 11 bands, 677 irreducible k-points): 30 s on 4 vCPUs (AMD EPYC).", "Together these used 2.5 vCPU-hours."]}}